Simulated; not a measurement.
{"formula": "Pd7SnAs2", "space_group": "I4/mmm", "property": "orbital make-up of the electronic states", "method": {"name": "r²SCAN, with Löwdin's projections of the states", "program": "our DFT code", "known_error": "In our tests on 61 crystals, our DFT code and VASP agreed within 0.05 eV on a centre and 1 point on a share nine times in ten, but another choice of orbitals often changes a share by 10 to 60% of itself, and typically moves a centre by 0.1 eV, or by 0.3 for an early metal's d and 0.7 for a metal's p."}, "notes": ["Our DFT code projects the states on free atoms' orbitals, made orthogonal by Löwdin's method, and our own script averages over energy, so counts and shares are approximate.", "A shell's centre is the mean energy of the middle 80% of its filled states, over all its element's atoms, and its marks are the means around their 10% and 90% points. Its count includes its share of the bonds, so a formally empty shell has one too.", "Energies are from the Fermi level, and states are counted down to −12 eV, or −17 for Sn 5s, Sn 5p, As 4s and As 4p. A shell may have gaps between its marks, so its centre is a mean and needn't be a level. Weight in a distant band can pull a mark far out, and the centre too.", "Densities of states are of both spins, and are converged to about 5%, except beside narrow peaks and in dips. Those at the Fermi level are averaged over about 0.1 eV, so beside a steep edge they take in its tail.", "The rest of the states lies in shells that aren't named, such as most elements' outer s, or in no orbital, as between the atoms. Most metals' empty p shells aren't projected on, so their neighbours' counts and shares take in part of that weight.", "These states are calculated without spin–orbit coupling, which would split Sn 5p."], "values": {"filled_shells": {"Pd 4d": {"electrons_per_atom": 9.2, "centre_eV": -3.33, "lower_mark_eV": -5.4, "upper_mark_eV": -1.7}, "Sn 5s": {"electrons_per_atom": 1.4, "centre_eV": -8.1, "lower_mark_eV": -9.6, "upper_mark_eV": -1.6}, "Sn 5p": {"electrons_per_atom": 2.5, "centre_eV": -4.23, "lower_mark_eV": -6.1, "upper_mark_eV": -0.9}, "As 4s": {"electrons_per_atom": 1.6, "centre_eV": -12.38, "lower_mark_eV": -13.1, "upper_mark_eV": -5.3}, "As 4p": {"electrons_per_atom": 3.5, "centre_eV": -4.98, "lower_mark_eV": -6.6, "upper_mark_eV": -1.0}}, "states_at_the_fermi_level_per_eV_per_atom": 0.53, "mean_states_per_eV_per_atom_in_ranges_from_the_fermi_level": {"−1.5 to 0 eV": 0.46, "−0.3 to 0 eV": 0.43, "0 to 0.3 eV": 0.51, "0 to 1.5 eV": 0.44}, "shares_at_the_fermi_level_percent": {"Pd 4d": 55, "As 4p": 23, "Sn 5p": 9, "As 4s": 2, "Sn 5s": 1, "the rest": 10}, "states_at_the_fermi_level_per_eV_per_atom_of_its_element": {"Pd 4d": 0.42, "Sn 5s": 0.076, "Sn 5p": 0.46, "As 4s": 0.054, "As 4p": 0.6}}, "structure": {"cell": {"a": 4.057, "c": 19.985}, "sites": [["Pd", "2a", 0, 0, 0], ["Pd", "4d", 0, 0.5, 0.25], ["Pd", "8g", 0, 0.5, 0.1], ["Sn", "2b", 0, 0, 0.5], ["As", "4e", 0, 0, 0.1727]], "relaxed_in": "r²SCAN", "starting_structure": "a calculated one from the Alexandria database"}, "ground_state": {"method": "r²SCAN", "program": "our DFT code", "energy_above_hull_meV_per_atom": 18, "magnetic_order": "none"}, "notes_on_the_results": {"notes": ["Within 1.5 eV of the Fermi level the density of states, per eV and atom and averaged over about 0.1 eV, is highest (1.04) at the lower end of that range. Within 1.5 eV of the Fermi level it is lowest (0.29) at −0.90 eV."]}, "run_times": {"this_property": ["Our DFT code, r²SCAN single point with density of states (10 atoms, 9×9×9 k-mesh, 17×17×17 k-mesh for the density of states): 39 s on 16 vCPUs (AMD EPYC)."]}}